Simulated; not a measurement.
{"formula": "Fe3Ge", "space_group": "Pm-3m", "property": "shifts of the vibrations at Γ with pressure", "method": {"name": "harmonic modes at Γ, from force constants by displacements in r²SCAN, in cells with 2% less and more volume, with the shape and atoms relaxed, in the same magnetic order", "program": "The DFT code, with our own scripts for the modes and their slopes", "known_error": "In our only test on a metal, Sb, the slope was nearly twice the measured one, while in 14 insulators without moments, half of 62 measured slopes, all under 10 cm⁻¹ per GPa, were met within 0.4."}, "notes": ["A Grüneisen parameter is −d ln ν/d ln V, and a slope is that times the frequency over the bulk modulus, both at zero pressure and 0 K.", "In our tests, two codes' Grüneisen parameters differed by up to 0.15 for lines above 170 cm⁻¹, and mostly by up to 0.4 for those from 90 to 150, and none under 90 was compared.", "The k-points can move a metal's low modes far: in our tests a denser mesh raised one by half in one metal, and made a large imaginary one real in another.", "The remaining notes are on the crystal's structure and ground state.", "r²SCAN can give a metal moments that are too large, or that the real one lacks, and can choose the wrong order."], "caution": "Some of these results are doubtful; see the notes after them.", "values": {"highest_mode_slope_cm-1_per_GPa": 3.3, "highest_mode_gruneisen_parameter": 1.81, "least_gruneisen_parameter_of_modes_from_50_cm-1": 1.66, "modes": [{"frequency_cm-1": 195, "symmetry": "T1u", "allowed_in": "infrared", "gruneisen_parameter": 1.66, "slope_cm-1_per_GPa": 2.0, "kinetic_energy_and_motion": "Ge 53%, Fe 47%"}, {"frequency_cm-1": 226, "symmetry": "T2u", "allowed_in": "neither Raman nor infrared", "gruneisen_parameter": 1.77, "slope_cm-1_per_GPa": 2.4, "kinetic_energy_and_motion": "Fe 100%"}, {"frequency_cm-1": 300, "symmetry": "T1u", "allowed_in": "infrared", "gruneisen_parameter": 1.81, "slope_cm-1_per_GPa": 3.3, "kinetic_energy_and_motion": "Fe 83%, Ge 17%; stretches Fe–Ge"}], "bulk_modulus_GPa": 164}, "structure": {"cell": {"a": 3.663}, "sites": [["Fe", "3c", 0, 0.5, 0.5], ["Ge", "1a", 0, 0, 0]], "relaxed_in": "r²SCAN", "starting_structure": "a calculated one from the Materials Project"}, "ground_state": {"method": "r²SCAN", "program": "dft", "energy_above_hull_meV_per_atom": 0, "magnetic_order": "ferromagnetic"}, "notes_on_the_results": {"notes": ["If it's really a metal, free electrons largely hide the infrared lines.", "A separate calculation of its harmonic spectrum, by frozen waves, found no imaginary mode at its own wavevectors.", "The remaining notes are on the crystal's structure and ground state.", "Only estimates put some other structures of this formula higher, so one may still be lower. They rest partly on a stored DFT result in the DFT code's r²SCAN, and partly on a structure that a learned potential relaxed, and DFT didn't."]}, "run_times": {"this_property": ["r²SCAN relaxation in a fixed cell, 3 runs (4 atoms, 4,394 k-points, spin-polarised, 1 step): 12 to 19 s each on 16 vCPUs (AMD EPYC), summing to 43 s.", "r²SCAN finite-difference Γ-point phonons with their ground state, 3 runs (4 atoms, 4,394 k-points, spin-polarised): 79 to 90 s each on 16 vCPUs, summing to 4.2 min.", "Together these used 79 vCPU-minutes."]}}